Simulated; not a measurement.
{"formula": "TlH2Br3", "space_group": "C2/c", "property": "relaxed structure and formation energy", "method": {"name": "r²SCAN+rVV10", "program": "our DFT code"}, "notes": ["A learned potential took the relaxation's first steps, and DFT finished it. No distortion of lower symmetry was looked for, except any that an order of spins or orbitals brings, so the crystal may be unstable against one.", "The values with spin–orbit coupling rest on a further run, with no atom moved. All the others leave it out. In our tests on six compounds, our DFT code and VASP differed by 0.01 eV per atom on average in the coupling's effect on the formation energy.", "The hull is built from a list of measured and predicted phases of these elements, in the same method. Most of those were relaxed by a learned potential and then loosely by DFT, which in a few left the potential's cell as it was.", "Without spin–orbit coupling, which lowers free atoms of Tl, Pb, Bi and Po, the cohesive energy is too high.", "The formation energy leaves out zero-point energy, which matters with so much hydrogen.", "A label such as Br1 counts that element's sites, in the structure's order.", "The formation energy is relative to hcp Tl, H₂ molecules and solid Br₂.", "Our list of phases has no other structure of this formula, so none was compared.", "Without spin–orbit coupling, the gap in r²SCAN+rVV10 of a halide of Tl or Pb is typically about 10% too narrow.", "With spin–orbit coupling a gap in r²SCAN+rVV10 is usually too narrow, so it needn't be nearer the real one than the gap without."], "caution": "Some of these results are doubtful; see the notes after them.", "values": {"formation_energy_eV_per_atom": -0.479, "energy_above_hull_meV_per_atom": 21, "cohesive_energy_eV_per_atom": 2.39, "band_gap_eV": 4.05, "gap_is_direct": false, "least_direct_gap_eV": 4.26, "density_g_per_cm3": 5.08, "volume_Å3_per_atom": 24.32, "magnetic_order": "none", "formation_energy_with_spin_orbit_eV_per_atom": -0.446, "band_gap_with_spin_orbit_eV": 3.68, "least_direct_gap_with_spin_orbit_eV": 3.91, "dimensions_of_bonding": 3, "is_polar": false, "nearest_neighbours_Å": {"H–Br": 1.53, "Tl–Br": 3.23}, "neighbours": {"Tl": "9 Br at 3.23 to 3.81 Å [2 more Br at 4.38 Å]", "H": "2 Br at 1.53 and 1.96 Å (171° apart)", "Br1": "2 H at 1.96 Å (87° apart) and 3 Tl (1 at 3.23 and 2 at 3.81 Å)", "Br2": "1 H at 1.53 Å and 3 Tl (1 at 3.50, 1 at 3.51 and 1 at 3.55 Å)"}, "lowest_mixture_of_other_formulas": [{"formula": "TlHBr2", "space_group": "I4/mcm", "share_of_atoms": 0.667, "formation_energy_eV_per_atom": -0.617, "structure_is_from": "Alexandria"}, {"formula": "HBr", "space_group": "Cmc2_1", "share_of_atoms": 0.333, "formation_energy_eV_per_atom": -0.264, "structure_is_from": "the Materials Project"}], "energy_above_that_mixture_meV_per_atom": 21}, "structure": {"cell": {"a": 11.077, "b": 8.351, "c": 7.578, "beta": 123.63}, "sites": [["Tl", "4e", 0, 0.1667, 0.25], ["H", "8f", 0.1296, 0.3901, 0.7732], ["Br", "4e", 0, 0.7805, 0.25], ["Br", "8f", 0.2156, 0.4751, 0.2543]], "relaxed_in": "r²SCAN+rVV10", "before_relaxation": {"source": "a calculated one from the Alexandria database", "space_group": "C2/c", "cell": {"a": 11.003, "b": 8.541, "c": 8.201, "beta": 119.2}, "sites": [["Tl", "4e", 0, 0.136, 0.25], ["H", "8f", 0.1334, 0.4157, 0.7953], ["Br", "4e", 0, 0.7426, 0.25], ["Br", "8f", 0.233, 0.4455, 0.3092]]}}, "notes_on_the_results": {"notes": ["The crystal's relaxation moved far from the starting structure.", "Through its 9 Br, Tl shares faces with 2 Tl, edges with 2 Tl, and corners with 6 Tl.", "No moments survive from a start with parallel spins.", "The band gap is indirect, from Γ to the zone-boundary point k = (1, 0, 0). The least direct gap lies at the zone-boundary point k = (1, 0, 0). Here k is in the reciprocal axes of the conventional cell."], "on_the_method": {"known_error": "On compounds with a large volume per atom in our tests, it missed measured formation enthalpies by 0.06 eV per atom and volumes by 1.7% on average. Its competing phases and elements may have used any of our builds. Put on one zero, their energies agreed within 0.13 meV per atom in nine of ten, but about one magnetic run in fifty ended in another state."}}, "run_times": {"relaxation_and_ground_state": ["The learned potential PET-MAD, first guess at the structure, which DFT may not use (12 atoms): 9 s on 4 vCPUs (AMD EPYC).", "Our DFT code, r²SCAN+rVV10 single point, 2 runs (12 atoms): 4 s (24 k-points) and 9 s (36 k-points, spin-polarised) on 4 vCPUs (AMD EPYC).", "Our DFT code, r²SCAN+rVV10 relaxation, 3 runs (12 atoms): from 4 s (36 k-points, 2 steps) to 11 s (36 k-points, 11 steps) on 16 vCPUs, summing to 22 s.", "Our DFT code, r²SCAN+rVV10 single point with band energies (12 atoms, 36 k-points, bands at 75 k-points): 5 s on 16 vCPUs (AMD EPYC).", "Our DFT code, r²SCAN+rVV10 single point with band energies (12 atoms, 36 k-points, bands at 17 k-points): 5 s on 4 vCPUs (AMD EPYC).", "Our DFT code, r²SCAN+rVV10+SOC single point with band energies, 2 runs (12 atoms, 24 k-points): 4 s (bands at 11 k-points) and 8 s (with a search for the band edges over many further k-points) on 16 vCPUs (AMD EPYC).", "Together these used 12 vCPU-minutes."]}}